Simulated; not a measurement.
{"formula": "Ti3Ta3Ge4", "space_group": "Amm2", "property": "electric field gradients and quadrupole couplings", "method": {"name": "r²SCAN", "program": "dft", "known_error": "In our tests on 74 crystals, 83 quadrupole couplings of various elements lay typically 10% from the measured ones, and within 25% four times in five, though small ones can be far off."}, "notes": ["The gradients are for atoms at rest. Vzz is the tensor's principal value of largest size. A coupling is the size of eQVzz/h, for the isotope's tabulated quadrupole moment Q (Stone, IAEA, INDC(NDS)-0833, 2021). A site's number counts its element's sites in the structure's order.", "Spin–orbit coupling is left out, which can move the gradients at and beside Ta. In our tests it moved some heavy elements' by next to nothing, and Bi's in Bi₂Se₃ by over half."], "caution": "Some of these results are doubtful; see the notes after them.", "values": {"sites": {"Ti1": {"Vzz_1e21_V_per_m2": -1.85, "asymmetry": 0.04, "Vzz_axis": "along b", "isotope": "49Ti", "quadrupole_coupling_size_MHz": 11.1, "highest_NQR_line_MHz": 2.37}, "Ti2": {"Vzz_1e21_V_per_m2": -1.66, "asymmetry": 0.21, "Vzz_axis": "along c", "isotope": "49Ti", "quadrupole_coupling_size_MHz": 9.94, "highest_NQR_line_MHz": 2.12}, "Ta1": {"Vzz_1e21_V_per_m2": -13.1, "asymmetry": 0.13, "isotope": "181Ta", "quadrupole_coupling_size_MHz": 1006, "highest_NQR_line_MHz": 215}, "Ta2": {"Vzz_1e21_V_per_m2": 3.65, "asymmetry": 0.54, "isotope": "181Ta", "quadrupole_coupling_size_MHz": 280, "highest_NQR_line_MHz": 58.1}, "Ge1": {"Vzz_1e21_V_per_m2": 6.67, "asymmetry": 0.91, "isotope": "73Ge", "quadrupole_coupling_size_MHz": 31.6, "highest_NQR_line_MHz": 4.9}, "Ge2": {"Vzz_1e21_V_per_m2": 5.94, "asymmetry": 0.64, "isotope": "73Ge", "quadrupole_coupling_size_MHz": 28.2, "highest_NQR_line_MHz": 4.53}, "Ge3": {"Vzz_1e21_V_per_m2": 6.12, "asymmetry": 0.84, "isotope": "73Ge", "quadrupole_coupling_size_MHz": 29.0, "highest_NQR_line_MHz": 4.55}}}, "structure": {"cell": {"a": 3.498, "b": 9.564, "c": 9.636}, "sites": [["Ti", "2a", 0, 0, 0], ["Ti", "4d", 0, 0.1698, 0.3303], ["Ta", "2a", 0, 0, 0.6594], ["Ta", "4e", 0.5, 0.2484, 0.5818], ["Ge", "2b", 0.5, 0, 0.1973], ["Ge", "2b", 0.5, 0, 0.4569], ["Ge", "4e", 0.5, 0.1328, 0.8342]], "relaxed_in": "r²SCAN", "starting_structure": "a calculated one from the Alexandria database"}, "ground_state": {"method": "r²SCAN", "program": "dft", "energy_above_hull_meV_per_atom": 0, "magnetic_order": "none"}, "notes_on_the_results": {"notes": ["At Ta1, Ta2, Ge1, Ge2 and Ge3, a coarser mesh of k-points may change the gradient by up to a quarter, or by 0.04 × 10²¹ V/m² where it is small.", "Where the asymmetry is near 1, Vzz's sign and axis say little."]}, "run_times": {"this_property": ["r²SCAN single point with electric field gradients, 2 runs (10 atoms): 26 s (1,200 k-points) and 55 s (2,304 k-points) on 16 vCPUs (AMD EPYC)."]}}